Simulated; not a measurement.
{"formula": "Sr2MnAs2", "space_group": "Cmc2_1", "property": "Bader charges", "method": {"name": "r²SCAN+rVV10, with Bader's analysis of the density", "program": "our DFT code", "known_error": "In our tests on over 100 crystals, our DFT code's and VASP's mean charges of an element differed by 0.01 e in the median, and by about 0.3 e at most, in perchlorates, where our DFT code's match a calculation with all the electrons."}, "notes": ["Sites are numbered by element in the order of the structure's list, and are given only where an element's atoms differ by 0.05 e or more.", "A Bader charge is not an oxidation state: in a salt it's usually smaller, and in an alloy it also counts how the atoms share the space.", "Our own script averages the atoms' charges, and gives any maximum of the density on a bond between two like atoms of a non-metal or metalloid to those atoms.", "The remaining notes are on the crystal's structure and ground state.", "Without a U, the gap in r²SCAN+rVV10 of a compound with moments on an open d shell can be several times too narrow.", "r²SCAN+rVV10 can choose the wrong magnetic order, or give one to a crystal that really has none."], "values": {"mean_charges_e": {"Sr": 1.4, "Mn": 0.74, "As": -1.77}, "charges_of_unlike_sites_e": {"Sr1": 1.37, "Sr2": 1.43}, "mean_basin_volumes_Å3": {"Sr": 20.5, "Mn": 16.6, "As": 40.0}}, "structure": {"cell": {"a": 4.381, "b": 16.421, "c": 7.649}, "sites": [["Sr", "4a", 0, 0.0361, 0], ["Sr", "4a", 0, 0.2063, 0.331], ["Mn", "4a", 0, 0.4076, 0.1433], ["As", "4a", 0, 0.1663, 0.7215], ["As", "4a", 0, 0.44, 0.7976]], "relaxed_in": "r²SCAN+rVV10", "starting_structure": "a calculated one from the Alexandria database"}, "ground_state": {"method": "r²SCAN+rVV10", "program": "our DFT code", "energy_above_hull_meV_per_atom": 30, "magnetic_order": "antiferromagnetic"}, "notes_on_the_results": {"notes": ["The remaining notes are on the crystal's structure and ground state.", "The crystal lies 30 meV per atom above another structure of this formula, one from Alexandria in space group Ibam."]}, "run_times": {"this_property": ["Our DFT code, r²SCAN+rVV10 single point with Bader charges (20 atoms, 80 k-points, spin-polarised): 67 s on 16 vCPUs (AMD EPYC)."]}}